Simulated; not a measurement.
{"formula": "CsHgAl2Cl8", "space_group": "R-3", "property": "magnetic ground state among collinear orders", "method": {"name": "r²SCAN+rVV10", "program": "dft", "known_error": "On insulators without a U in our tests, it told rightly whether a magnet has a net moment or is an antiferromagnet in 124 of 135, missed measured ordered moments by 0.4 μB on average, and gave an order to 9 of 22 that really have none. Its competing phases and elements may have used any of our builds. Put on one zero, their energies agreed within 0.13 meV per atom in nine of ten, but about one magnetic run in fifty ended in another state."}, "notes": ["The moments are spins alone, and a site's is that within a sphere whose radius is about 0.4 of its atom's shortest bond.", "A label such as Cl2 counts that element's sites, in the structure's order.", "The values with spin–orbit coupling rest on a further run, with no atom moved and the spins started along c. All the others leave it out."], "caution": "Some of these results are doubtful; see the notes after them.", "structure": {"cell": {"a": 6.552, "c": 27.726}, "sites": [["Cs", "3a", 0, 0, 0], ["Hg", "3b", 0, 0, 0.5], ["Al", "6c", 0, 0, 0.253], ["Cl", "6c", 0, 0, 0.3303], ["Cl", "18f", 0.004, 0.3798, 0.4388]], "relaxed_in": "r²SCAN+rVV10", "starting_structure": "a calculated one from the Alexandria database"}, "values": {"magnetic_order": "ferromagnetic", "kind_of_order_is_decided_in_this_method": false, "net_moment_μB_per_formula_unit": 1.0, "magnetisation_T": 0.034, "site_moments_μB": {"Hg": 0.42, "Cl2": 0.04}, "with_spin_orbit": {"sizes_of_spin_moments_μB": {"Hg": 0.42}, "net_spin_moment_μB_per_formula_unit": 1.0}, "without_it_on_the_same_k_points": {"sizes_of_spin_moments_μB": {"Hg": 0.42}, "net_spin_moment_μB_per_formula_unit": 1.0}, "list_of_orders": [{"order": "spins opposed in none of the Hg–Hg pairs at 6.55 Å and all at 9.99 Å", "energy_meV_per_magnetic_atom": -0.2}, {"order": "parallel spins", "energy_meV_per_magnetic_atom": 0}, {"order": "spins opposed in 2/3 of the Hg–Hg pairs at 6.55 Å and 1/3 at 9.99 Å", "energy_meV_per_magnetic_atom": 0.2}, {"order": "spins opposed in 2/3 of the Hg–Hg pairs at 6.55 Å and 2/3 at 9.99 Å", "energy_meV_per_magnetic_atom": 0.3}]}, "ground_state": {"method": "r²SCAN+rVV10", "program": "dft", "energy_above_hull_meV_per_atom": 81}, "notes_on_the_results": {"notes": ["By their coarse meshes of k-points, the list's energies can be several meV off.", "The lowest orders that were compared lie within 1 meV per magnetic atom of each other, so in this method the crystal would order only below about 10 K, if at all, unless other pairs of spins couple more strongly.", "The magnetic order is undecided, since the lowest states are too close to rank with confidence. One of them has opposed spins and no net moment, and the values are for another.", "No state is clearly lower than this one, of those found from nine collinear starts. The list's distances and energies, per Hg, are from rougher runs with fewer k-points, on the structure relaxed from parallel spins. With the full k-points, and relaxed only where that promised a gain, the best other state lies 0.2 meV per Hg lower. That is so slight that parallel spins are shown by convention. The gap depends on the order: in r²SCAN+rVV10 and on the same k-points, another state, with opposed spins and no net moment, has a gap that is 0.06 eV wider. The list leaves out the state without moments, which lies at +163.", "At its size, the gap in r²SCAN+rVV10 is typically 20 to 40% too narrow, by our tests, and can be under half the real one."]}}